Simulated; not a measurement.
{"formula": "RbPaTe3", "space_group": "P6_3/mmc", "property": "band gap under pressure", "method": {"name": "r²SCAN+rVV10, from cells of slightly less and more volume with the shape and atoms relaxed, at 0 K", "program": "dft", "known_error": "In our tests of r²SCAN on nine mostly stiff crystals without moments, the gap's dE/d ln V was on average 1.0 eV from the measured one and its dE/dP 7 meV per GPa, though a soft crystal's error per GPa can be many times that."}, "notes": ["The remaining notes are on the crystal's structure and ground state.", "Few compounds of Pa have been made, so a missing competing phase is likelier than usual.", "The ground state's two gaps alone don't show whether spin–orbit coupling has inverted the bands."], "caution": "Some of these results are doubtful; see the notes after them.", "values": {"gap_slope_with_pressure_meV_per_GPa": null, "gap_slope_with_log_volume_eV": null, "least_direct_gap_slope_with_log_volume_eV": null, "hydrostatic_bulk_modulus_GPa": 16.8}, "structure": {"cell": {"a": 7.973, "c": 7.452}, "sites": [["Rb", "2c", "1/3", "2/3", 0.25], ["Pa", "2a", 0, 0, 0], ["Te", "6h", 0.8291, 0.6582, 0.25]], "relaxed_in": "r²SCAN+rVV10", "starting_structure": "a calculated one, made by putting other elements into a structure from the Materials Project or the Crystallography Open Database and relaxing it with the learned potential PET-OMat"}, "ground_state": {"method": "r²SCAN+rVV10", "program": "dft", "energy_above_hull_meV_per_atom": 56, "band_gap_eV": 0.09, "band_gap_with_spin_orbit_eV": 0.16, "magnetic_order": "none"}, "notes_on_the_results": {"notes": ["With 1% less and more volume (steps of 0.01 in ln V), and the shape and atoms relaxed, the pressure changes by +0.17 and −0.16 GPa, which is a bulk modulus of 16.8 GPa. Each 1% of volume changes a by 0.36% and c by 0.29%.", "The r²SCAN+rVV10 gap falls under 0.05 eV, which counts as none, when squeezed, so no slope is given. From the squeezed cell to the stretched one, the conduction bands begin 0.048, 0.094 and 0.139 eV above the top of the valence bands.", "In this method a strain lowers the structure's energy, so it is mechanically unstable, and these results are for it with its symmetry kept.", "Spin–orbit coupling may invert the bands, and these values, which leave it out, could then be far off.", "The remaining notes are on the crystal's structure and ground state.", "The crystal's relaxation began in space group P6_3mc with 10 atoms in the primitive cell, and ended within 0.03 Å of the higher symmetry of space group P6_3/mmc.", "In r²SCAN+rVV10, a gap as narrow as this crystal's is often half the real one, or less."]}, "run_times": {"this_property": ["r²SCAN+rVV10 relaxation in a fixed cell, 7 runs (10 atoms, 7×7×7 k-mesh): from 7 s (1 step) to 37 s (3 steps) on 16 vCPUs, summing to 2.6 min.", "r²SCAN+rVV10 single point with band energies, 2 runs (10 atoms): 17 s (150 k-points, bands at 80 k-points) and 22 s (80 k-points, bands at 56 k-points) on 16 vCPUs.", "Together these used 52 vCPU-minutes."]}}